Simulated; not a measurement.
{"formula": "CoIrSb2", "space_group": "P-3m1", "property": "electric field gradients and quadrupole couplings", "method": {"name": "r²SCAN", "program": "dft", "known_error": "These runs use the DFT code's usual PAW data, as the ground state did."}, "notes": ["The gradients are for atoms at rest. Vzz is the tensor's principal value of largest size. A coupling is the size of eQVzz/h, for the isotope's tabulated quadrupole moment Q (Stone, IAEA, INDC(NDS)-0833, 2021).", "Spin–orbit coupling is left out, which can move the gradients at and beside Ir and Sb. In our tests it moved some heavy elements' by next to nothing, and Bi's in Bi₂Se₃ by over half.", "The gradients are those of the magnetic state, whose order, uneven filling of the orbitals or slight distortion can give a site a gradient or an asymmetry that the structure's symmetry forbids. Where it makes a site's atoms differ, the largest is given. An NQR line leaves out the hyperfine field of that order, which would split it.", "The remaining notes are on the crystal's structure and ground state.", "r²SCAN puts the magnetic metals Cr, Fe and Co too low in energy beside many of their compounds, so one that has been made can seem unstable, most of all where that element is among its competing phases."], "caution": "Some of these results are doubtful; see the notes after them.", "structure": {"cell": {"a": 3.964, "c": 5.335}, "sites": [["Co", "1a", 0, 0, 0], ["Ir", "1b", 0, 0, 0.5], ["Sb", "2d", "1/3", "2/3", 0.2368]], "relaxed_in": "r²SCAN", "starting_structure": "a calculated one from the Alexandria database"}, "values": {"sites": {"Co": {"Vzz_1e21_V_per_m2": -2.28, "asymmetry": 0.19, "isotope": "59Co", "quadrupole_coupling_size_MHz": 23.1, "highest_NQR_line_MHz": 4.94}, "Ir": {"Vzz_1e21_V_per_m2": -13.3, "asymmetry": 0.03, "Vzz_axis": "along c (towards a neighbouring Co)", "isotope": "191Ir", "quadrupole_coupling_size_MHz": 262, "highest_NQR_line_MHz": 131}, "Sb": {"Vzz_1e21_V_per_m2": 7.19, "asymmetry": 0.04, "isotope": "121Sb", "quadrupole_coupling_size_MHz": 94.3, "highest_NQR_line_MHz": 28.3}}}, "ground_state": {"method": "r²SCAN", "program": "dft", "energy_above_hull_meV_per_atom": 179, "magnetic_order": "antiferromagnetic"}, "notes_on_the_results": {"notes": ["By Löwdin's projections in the DFT code, Ir's d orbitals hold 8.23 electrons, and dxy + dx²−y² − (dxz + dyz)/2 − dz² is +0.13, with z along the axis of Vzz. These counts move charge from anions to cations, so they compare only between sites with like neighbours, and to about 0.03 electron. A positive imbalance makes Vzz more positive, but uneven p orbitals, which aren't counted, often outweigh it.", "The gradient at Ir is less sure than the known error says.", "At Co and Sb, a coarser mesh of k-points may change the gradient by up to a quarter, or by 0.04 × 10²¹ V/m² where it is small.", "The remaining notes are on the crystal's structure and ground state.", "Only some starts reach its moments, and DFT often gives such a metal moments that the real one lacks, so this one's may not be real."]}, "run_times": {"this_property": ["r²SCAN single point with electric field gradients (8 atoms, 2,640 k-points, spin-polarised): 89 s on 16 vCPUs (Intel Xeon).", "r²SCAN single point with electric field gradients on a coarser k-mesh as a check (8 atoms, 1,260 k-points, spin-polarised): 1.9 min on 16 vCPUs (Intel Xeon).", "r²SCAN single point (8 atoms, 1,944 k-points, spin-polarised): 1.8 min on 16 vCPUs (AMD EPYC).", "Together these used 84 vCPU-minutes."]}}